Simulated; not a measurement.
{"formula": "Mn2Co4GaAl", "space_group": "P4/mmm", "property": "optical response and colour of a metal", "method": {"name": "r²SCAN", "program": "dft", "known_error": "In our tests on 21 metals, its reflectance near 633 nm missed the measured one by 4 percentage points in the median, but by 19 to 28 in copper, TiN and AuAl₂, and in an earlier test by 38 in VN."}, "notes": ["The spectrum is that of independent particles, without local fields or spin–orbit coupling. The free electrons' damping isn't calculated, but taken as 0.1 eV. The transitions between bands are smeared by 0.1 eV, and their lifetimes, which would smooth peaks and dips, are left out.", "A reflectance is a flat surface's at normal incidence, and the colour is that of its mirror reflection in daylight. They and ε are means over polarisations. The film is free-standing and has that mean ε, and the sunlight is AM1.5G. The sphere is far smaller than the wavelength, and a value for a range is a mean over photon energy. The dip is the lowest clear local minimum from 390 to 750 nm, and its place is only rough.", "These are the figures of the magnetic order that is given, and can change much with that order. The plasma energy and colour can be far off if the moments are false.", "The lowest plasmon is taken as the first energy at which ε₁ rises through zero with an ε₂ under 2, or under 5 if that zero is sharp. The strongest peak of energy loss can lie far higher. Over 8 eV ε₁ often grazes zero, so the plasmon can be many eV wide, and another zero could have counted. Its energy hasn't been tested against measurement.", "The remaining notes are on the crystal's structure and ground state.", "r²SCAN puts the magnetic metals Cr, Fe and Co too low in energy beside many of their compounds, so one that has been made can seem unstable, most of all where that element is among its competing phases.", "r²SCAN can give a metal moments that are too large, or that the real one lacks, and can choose the wrong order."], "values": {"unscreened_plasma_energy_of_free_electrons_eV": 2.79, "polarisation_of_plasmon_and_onset": "none, as they are those of the mean ε", "lowest_plasmon_eV": 17.13, "interband_onset_eV": null, "reflectance_percent": {"450 nm": 56, "550 nm": 48, "633 nm": 45, "650 nm": 45}, "permittivity_at_633_nm": {"ε1": 12, "ε2": 16}, "dip_in_reflectance": {"wavelength_nm": 720, "reflectance_percent": 43}, "interband_ε2": {"0.5 eV": 61, "0.75 eV": 28, "1 eV": 21, "1.25 eV": 22, "1.5 eV": 19, "2 eV": 17, "3 eV": 33, "5 eV": 6.6}, "colour_CIELAB": {"L*": 75, "a*": 1, "b*": -7, "C*": 7}, "sunlight_absorbed_by_an_opaque_piece_percent": 48, "daylight_through_a_10_nm_film_percent": 22, "width_of_hyperbolic_range_eV": 0.0, "absorption_of_a_small_sphere_in_water_um2_per_um3": {"400 to 700 nm": 7.8, "700 to 1350 nm": 5.7}, "mean_interband_ε2_from_800_to_2500_nm": 27}, "structure": {"cell": {"a": 4.008, "c": 5.673}, "sites": [["Mn", "1a", 0, 0, 0], ["Mn", "1d", 0.5, 0.5, 0.5], ["Co", "4i", 0, 0.5, 0.2487], ["Ga", "1b", 0, 0, 0.5], ["Al", "1c", 0.5, 0.5, 0]], "relaxed_in": "r²SCAN", "starting_structure": "a calculated one from the Open Quantum Materials Database"}, "ground_state": {"method": "r²SCAN", "program": "dft", "energy_above_hull_meV_per_atom": 7, "magnetic_order": "ferromagnetic"}, "notes_on_the_results": {"notes": ["The mean ε₁ first rises through zero at 0.90 eV, but with an ε₂ of 22 that is too damped to count as a plasmon. The lowest zero that is sharp, or has little loss, is the plasmon at 17.13 eV.", "Up to 8 eV, the mean ε₂ of the transitions between bands has a local peak of 33 at 3.0 eV. It is already over 1 at 0.3 eV, the lowest energy that is looked at, so no onset is given. A clear window, in which it stays under 1 just above the plasmon, is looked for only where the plasmon lies under 5 eV.", "Between 0.5 and 5 eV, a small sphere of it in water absorbs with its most prominent peak at 1.60 eV, where its cross-section for each volume is 8.1 μm² per μm³ and ε is 5.7 + 16i. By 5 eV that cross-section has risen further, to 75. The sphere's plasmon needs ε₁ near −3.5 and a small ε₂.", "From 6.44 eV to 6.68 eV, ε₁ is negative for one polarisation and positive for another. But to count as hyperbolic it has to be larger in size than ε₂ in both, and no such range is 0.05 eV wide. Within that stretch it comes nearest at 6.63 eV, where ε is −0.13 + 5.7i across c and 0.15 + 5.8i along c."]}, "run_times": {"this_property": ["r²SCAN single point with independent-particle optics (8 atoms, 864 k-points, 127 bands, k·p interpolation between the k-points, spin-polarised): 3.4 min on 4 vCPUs (AMD EPYC)."]}}